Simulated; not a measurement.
{"formula": "K2SrCu(NO2)6", "space_group": "Fmmm", "property": "magnetic ground state among collinear orders", "method": {"name": "r²SCAN+U (U = 3 eV on Cu)", "program": "dft", "known_error": "It can choose the wrong order, or give one to a crystal that really has none, and on three antiferromagnets of divalent Cu in our tests, r²SCAN with a U made the strongest coupling 1.3 to 1.9 times the measured one. Its competing phases and elements may have used one too. Put on one zero, their energies agreed within 0.13 meV per atom in nine of ten, but about one magnetic run in fifty ended in another state."}, "notes": ["The moments are spins alone, and a site's is that within a sphere whose radius is about 0.4 of its atom's shortest bond.", "A label such as N1 counts that element's sites, in the structure's order.", "In our tests on ten oxides and oxychlorides of divalent Cu, the gap in r²SCAN with a U missed measured ones by 0.4 eV on average, and was from 1.0 too narrow to 0.4 too wide."], "caution": "Some of these results are doubtful; see the notes after them.", "structure": {"cell": {"a": 10.387, "b": 10.422, "c": 10.905}, "sites": [["K", "8f", 0.25, 0.25, 0.25], ["Sr", "4a", 0, 0, 0], ["Cu", "4b", 0, 0, 0.5], ["N", "8g", 0.3035, 0, 0], ["N", "8h", 0, 0.3035, 0], ["N", "8i", 0, 0, 0.2876], ["O", "16m", 0, 0.102, 0.2268], ["O", "16n", 0.2418, 0, 0.0977], ["O", "16o", 0.1026, 0.242, 0]], "relaxed_in": "r²SCAN+U (U = 3 eV on Cu)", "starting_structure": "a measured one from the Crystallography Open Database"}, "values": {"magnetic_order": "antiferromagnetic", "kind_of_order_is_decided_in_this_method": true, "net_moment_μB_per_formula_unit": 0.0, "site_moments_μB": {"Cu": [0.57, -0.57], "N1": [0.04, -0.04], "N2": [0.04, -0.04]}, "list_of_orders": [{"order": "the ground state's order (spins opposed in all of the Cu–Cu pairs at 7.36 Å and none at 7.53 Å)", "energy_meV_per_magnetic_atom": -1.3}, {"order": "spins opposed in all of the Cu–Cu pairs at 7.36 Å and all at 7.53 Å", "energy_meV_per_magnetic_atom": -1.3}, {"order": "spins opposed in half of the Cu–Cu pairs at 7.36 Å and half at 7.53 Å", "energy_meV_per_magnetic_atom": -0.7}, {"order": "parallel spins", "energy_meV_per_magnetic_atom": 0}]}, "ground_state": {"method": "r²SCAN+U", "program": "dft", "energy_above_hull_meV_per_atom": 139}, "notes_on_the_results": {"notes": ["By their coarse meshes of k-points, the list's energies can be several meV off.", "Spins are opposed in all of the Cu–Cu pairs at 7.36 Å and in half at 7.54 Å. The spins form alternating (010) layers, 5.2 Å apart. With its spins parallel, the net moment is 1.00 μB per formula unit, which counts the spin outside the spheres too. The spins lie 7.4 Å or more apart and hardly couple, so they would be paramagnetic at all but the lowest temperatures.", "This is the lowest state found from six collinear starts. The list's distances and energies, per Cu, are from rougher runs with fewer k-points, on the structure relaxed from parallel spins. With the full k-points, and relaxed only where that promised a gain, this state lies 1.3 meV per Cu below parallel spins. Relaxing this order promised next to no gain, so its structure is the one to which the parallel start relaxed. The list leaves out further states, from +0.1 up.", "The electrons with a U may settle in several states, and this is the lowest that a search found in this cell."]}}